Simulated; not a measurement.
{"formula": "CoNi2Zn", "space_group": "Cmmm", "property": "plasma frequency and Fermi velocity", "method": {"name": "r²SCAN", "program": "The DFT code and BoltzTraP2 26.3.1", "known_error": "In our tests on 28 metals, its plasma frequencies missed the measured ones by 13% in the median and were mostly too high, most of all in the magnets Fe and FeSn, at 1.7 and 2.6 times the measured."}, "notes": ["BoltzTraP2 interpolated the bands from 686 irreducible k-points. The sums over the Fermi surface are at 300 K, without spin–orbit coupling. The plasma frequency is Drude's, unscreened. All electrons are taken to have one mean free path λ, which isn't calculated. Correlations that make electrons heavier are left out.", "These are the figures of the magnetic order that is given, and can change much with that order.", "The remaining notes are on the crystal's structure and ground state.", "r²SCAN puts the magnetic metals Cr, Fe and Co too low in energy beside many of their compounds, so one that has been made can seem unstable, most of all where that element is among its competing phases.", "r²SCAN can give a metal moments that are too large, or that the real one lacks, and can choose the wrong order."], "structure": {"cell": {"a": 5.175, "b": 6.822, "c": 2.535}, "sites": [["Co", "2a", 0, 0, 0], ["Ni", "4f", 0.25, 0.25, 0.5], ["Zn", "2b", 0.5, 0, 0]], "relaxed_in": "r²SCAN", "starting_structure": "a calculated one from the Alexandria database"}, "values": {"plasma_frequency_eV": 5.88, "rms_fermi_velocity_1e5_m_per_s": 4.76, "resistivity_times_mean_free_path_1e-16_ohm_m2": 8.19, "lowest_plasma_frequency_eV": 5.14, "highest_plasma_frequency_eV": 6.4, "resistivity_times_mean_free_path_along_best_axis_1e-16_ohm_m2": 6.57, "resistivity_times_mean_free_path_along_worst_axis_1e-16_ohm_m2": 10.6, "spin_polarisation_of_current_percent": 43}, "ground_state": {"method": "r²SCAN", "program": "dft", "energy_above_hull_meV_per_atom": 69, "magnetic_order": "ferromagnetic"}, "notes_on_the_results": {"notes": ["The plasma frequency is 6.40 eV along b, 6.03 along c and 5.14 along a, with a root mean square of 5.88.", "The resistivity times λ is 6.57 × 10⁻¹⁶ Ω m² along c, 8.38 along b and 10.6 along a, with a harmonic mean of 8.19.", "The mean plasma frequency is 4.97 eV for the majority spin and 3.15 eV for the minority spin, which add in squares. In these sums the two spins have 0.14 and 0.52 states per eV and atom, with root-mean-square velocities of 8.83 and 2.86 × 10⁵ m/s. With one relaxation time, the current's spin polarisation is 43%, in favour of the majority spin."]}, "run_times": {"this_property": ["r²SCAN single point with band energies, 3 runs (4 atoms, 4,732 k-points, spin-polarised): from 19 s (bands at 686 k-points) to 35 s (bands at 275 k-points) on 16 vCPUs (Intel Xeon), summing to 77 s.", "BoltzTraP2, band interpolation and Boltzmann transport, 2 runs (4 atoms, 9 bands): 17 s (275 irreducible k-points) and 22 s (686 irreducible k-points) on 4 vCPUs (AMD EPYC).", "Together these used 23 vCPU-minutes."]}}